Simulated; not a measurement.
{"series": "The resistivity of foreign atoms on the Mo site 16k of Mo5Si3", "what_changes": "the foreign element", "about": "These values are gathered from the members' own records, and the series may have further members that aren't given here. A pair of members is compared in the methods that have both. The methods disagree on it if two put it in opposite orders, each by more than any stated margin, and it's otherwise too close to tell if one is within that margin. Signs are counted likewise. A percentage is null where the mean size is within the margin. Agreement between methods doesn't show that they're right.", "quantities": [{"quantity": "the added resistivity in the dilute limit, in µΩ·cm per at.%, as a mean over directions", "methods_and_checks": ["The cold residual resistivity of a lone relaxed defect, by plane-wave PAW DFT, with no spin–orbit coupling. This method passed its lab check on elemental metals. The main method differed from the measured residual resistivities of 67 solutes and vacancies, in 12 elemental metals, by 30% on average, where our limit for passing is 35%. The 6 vacancies were off by a factor of 1.6 on average (5 too high), and the 12 solutes in cobalt by a factor of 1.6 on average (11 too low). The worst was a magnetic solute, too low by a factor of 4.9 in r²SCAN, but within a quarter in three other functionals. The main method differed from 6 less certain values, among them Ru's only two, by a factor of 2.3 on average. We found no measurement for Rh, Ir or a compound."], "members": [{"member": "C bound to a vacancy on the Mo site 16k", "r²SCAN": 47.9, "PBEsol": 47.7, "RPBE": 48.1, "LAK": 46.4}, {"member": "N in a hole 2.0 Å from a vacancy on the Mo site 16k", "r²SCAN": 58.5, "PBEsol": 58.6, "RPBE": 59.8, "LAK": 59.8}, {"member": "Cl bound to a vacancy on the Mo site 16k", "r²SCAN": 48.8, "PBEsol": 48.4, "RPBE": 49.6, "LAK": 48.2}], "agreement": {"margin": 0.1, "all methods": {"on_each_member's_sign": {"agree": 3, "disagree": 0}, "on_each_pair's_order": {"agree": 3, "disagree": 0}}, "PBEsol against r²SCAN": {"on_each_member's_sign": {"agree": 3, "disagree": 0}, "on_each_pair's_order": {"agree": 3, "disagree": 0}, "mean_difference": -0.167, "mean_absolute_difference_as_percent_of_the_mean_size": 0.5, "mean_absolute_difference_in_changes_between_members_as_percent_of_their_mean_size": 4.7}, "RPBE against r²SCAN": {"on_each_member's_sign": {"agree": 3, "disagree": 0}, "on_each_pair's_order": {"agree": 3, "disagree": 0}, "mean_difference": 0.767, "mean_absolute_difference_as_percent_of_the_mean_size": 1.5, "mean_absolute_difference_in_changes_between_members_as_percent_of_their_mean_size": 10.4}, "LAK against r²SCAN": {"on_each_member's_sign": {"agree": 3, "disagree": 0}, "on_each_pair's_order": {"agree": 3, "disagree": 0}, "mean_difference": -0.267, "mean_absolute_difference_as_percent_of_the_mean_size": 2.2, "mean_absolute_difference_in_changes_between_members_as_percent_of_their_mean_size": 26.4}}}]}